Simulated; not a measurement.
{"what": "Modifying a surface, as before an etch: added H, on bare W(110)", "coverage": "6 H atoms in the cell, which is 7.1 per nm², or 1/2 for each (1×1) cell of the unreconstructed face", "series": "The coverage changes, through 1, 3, 4, 6, 9, 12, 18 and 24 in the cell.", "method": "Plane-wave PAW DFT in our DFT code, with a smooth cutoff centred on 570 eV, a shifted 4×4 mesh, a dipole correction, and Gaussian smearing of 0.2 eV, extrapolated to zero. Slabs and gases were relaxed in r²SCAN+rVV10. RPBE and rev-vdW-DF2 are single points on the r²SCAN+rVV10 structures and lattice, and of those only rev-vdW-DF2 has dispersion. The cell keeps the untreated lattice, so a modified layer can be strained. Energies have no zero-point, thermal or spin–orbit terms, and none is a barrier. Each slab's energy had a search for lower electronic states, spin-polarised ones included. Each gas is the lowest of a few shapes, in each functional's own lowest spin, which needn't be the measured ground state.", "starting_surface": "W₆₀, over 84.8 Å². The slab was cut from the bulk crystal, with 5 atomic layers. The lowest 2 are held at the bulk's places.", "search": "Basin hopping with short anneals, on the learned potentials PET-MAD-XS and PET-MAD-S (1.6), which have no spin, tried 10,810 structures, with the added atoms on the surface, in its bonds and beneath it. The lowest structures with other added elements were also tried here, first on a learned potential. The surface's own atoms could move, but none was added or lost. A structure didn't count if a molecule had come off (but for a hydride that hydrogen bonds hold), if two like added atoms had bonded, if one lay among the held atoms, or if it stood over 6 Å above the starting top. DFT calculated 16 of them and relaxed 7, with PET-MAD-S choosing the optimiser's steps. DFT ranked them without spin, apart from the few that had a search for lower states. The lowest in this cell needn't be the real surface's form, nor one that it can reach.", "known_errors": "This kind's check against measurements passed for structures, and missed for energies and levels. In r²SCAN+rVV10, 25 bond lengths of adatoms on metals, Si and Ge were off by a mean 1.3% (0.03 Å), and the commonest site was right in all 30 layers, though for I on Ni(100) the lowest structure was a rebuilt one, and not the measured overlayer. It overbound H, O, Cl and I on metals by a mean 12% of the bond to the free atom (0.41 eV in 14 cases, against a mark of 8%), and by 28% in the four with a halogen. On those 14, rev-vdW-DF2 erred by 12% and RPBE by 5%. They take the lowest calculated coverage, which can be below the measured one. In r²SCAN+rVV10, eight changes of a work function, ionisation energy or electron affinity were off by a mean 38% (0.51 eV, against a mark of 25%), and 11 of 12 measured signs were right. The largest error was 87% (2.6 eV), for O on diamond, where the search found a rebuilt layer that the real surface needn't have. Against nine measured enthalpies of reactions among main-group gases, the bare electronic energies were off by a mean 2% (0.16 eV) in r²SCAN+rVV10, 8% in RPBE, 5% in rev-vdW-DF2 and 2% in HSE06. Against four of tungsten's fluorides, which also lack spin–orbit coupling, r²SCAN+rVV10 overbound by a mean 7% (0.9 eV). Removal energies haven't been checked against measurements, and aren't etch rates. They can jump by several eV between coverages, with how well the hole heals. Of about 1,600 whose remaining atoms another calculation also reached, a fifth were over 10% lower with the rest in its lowest known form. RPBE's removal energies can be far below the others'. In one test each on Si, TiN and HfO₂, relaxing the slabs in RPBE at its own volume raised them by 1, 5 and 19% (up to 0.65 eV), which closed under a fifth of that difference. A second search, twice as hard and from another seed, ended over 0.05 eV a cell above or below the first in 3 of 78 plain overlayers, and in 33 of 76 rebuilt layers. Those 33 differed by a median 3% of the mean reaction energy (0.04 eV), and four by over 10%. On the same structures and one k-point, VASP differed from our DFT code by a mean 0.7% in both 173 reaction energies (0.01 eV) and 100 removal energies (0.03 eV).", "lowest_structure_in_r²SCAN+rVV10": "The added atoms lie on the surface, and break none of its back bonds.", "reaction_energies_eV (negative is downhill)": [{"reaction": "1/2 H₂(g) → H(surface)", "mean_from_the_starting_surface": {"r²SCAN+rVV10": -0.86, "RPBE": -0.6, "rev-vdW-DF2": -0.72}, "methods_on_its_sign": "they agree", "mean_from_4_to_6_in_the_cell": {"r²SCAN+rVV10": -0.84, "RPBE": -0.59, "rev-vdW-DF2": -0.71}}, {"reaction": "H(g) → H(surface)", "mean_from_the_starting_surface": {"r²SCAN+rVV10": -3.19, "RPBE": -2.89, "rev-vdW-DF2": -3.15}, "methods_on_its_sign": "they agree"}], "taking_off_an_atom": {"about": "The energy to take one atom of the surface into the gas, alone or with ligands from within 5 Å. PET-MAD-S ranked up to 12 unlike atoms that have enough within that reach, mostly with only their own and the nearest others, and DFT relaxed what the easiest of those left behind. That had no further search, so each value is an upper bound on its reaction's energy in this cell. A lone atom was taken from a modified site. Bonds and moves are net changes, since a like atom can drop into the hole. Only these products were tried.", "from_this_surface": [{"leaves_as": "W(g)", "its_unpaired_electrons_in_r²SCAN+rVV10": 6, "energy_eV": {"r²SCAN+rVV10": 10.0, "RPBE": 9.05, "rev-vdW-DF2": 10.18}, "methods_on_the_sign": "they agree", "bonds_cut": {"W–W": 6, "W–H": 1}, "atoms_tried": 9, "largest_move_of_the_rest_Å": 0.3}], "from_the_starting_surface": [{"leaves_as": "W(g)", "its_unpaired_electrons_in_r²SCAN+rVV10": 6, "energy_eV": {"r²SCAN+rVV10": 10.45, "RPBE": 9.5, "rev-vdW-DF2": 10.59}, "methods_on_the_sign": "they agree", "bonds_cut": {"W–W": 6}, "atoms_tried": 1, "largest_move_of_the_rest_Å": 0.06}]}, "the_modified_layer": {"about": "All in r²SCAN+rVV10, as means over each group. For the surface's own atoms, two numbers are the values before and after the modification. Bonds are judged by distance. A back bond joins two of the starting surface's atoms, other than H and terminal groups, and counts as broken once it's 25% longer or another atom has gone into it. ICOHP (more negative for a stronger covalent bond, and not a bond energy) and the bond order ICOBI come from our DFT code's own, still provisional projection, and compare only between bonds of the same elements. Bader's charges are left out where their basins are in doubt. Löwdin's depend on the projection, and show only trends.", "added_atoms": [{"atoms": "6 H, bonded to 3 W", "height_over_those_Å": 1.08, "Bader_charge_e": -0.49, "Löwdin_charge_e": -0.21, "H–W": {"length_Å": 1.993, "range_Å": [1.9, 2.06], "ICOHP_eV": -1.66, "ICOBI": 0.22}}], "lowest_and_highest_added_atom_over_the_starting_top_Å": [1.08, 1.13], "mean_distance_to_the_nearest_like_added_atom_Å": {"H": 2.74}, "the_surface's_atoms": [{"atoms": "7 W, bonded to 1 H of the added atoms", "rise_Å": 0.01, "Bader_charge_e": [-0.07, 0.11], "change_of_Löwdin_charge_e": 0.08, "back_bonds_an_atom": {"before": 6.0, "kept": 6.0}, "kept_back_bonds": {"to": "W", "length_Å": [2.717, 2.718], "ICOHP_eV": [-2.6, -2.53], "ICOBI": [0.621, 0.598]}}, {"atoms": "4 W, bonded to 2 H of the added atoms", "rise_Å": 0.04, "Bader_charge_e": [-0.07, 0.25], "change_of_Löwdin_charge_e": 0.1, "back_bonds_an_atom": {"before": 6.0, "kept": 6.0}, "kept_back_bonds": {"to": "W", "length_Å": [2.717, 2.73], "ICOHP_eV": [-2.6, -2.41], "ICOBI": [0.621, 0.565]}}, {"atoms": "1 W, bonded to 3 H of the added atoms", "rise_Å": 0.07, "Bader_charge_e": [-0.07, 0.4], "change_of_Löwdin_charge_e": 0.13, "back_bonds_an_atom": {"before": 6.0, "kept": 6.0}, "kept_back_bonds": {"to": "W", "length_Å": [2.717, 2.743], "ICOHP_eV": [-2.6, -2.28], "ICOBI": [0.621, 0.53]}}], "broken_back_bonds_in_the_cell": 0}, "levels_eV": {"work_function_before_and_after": {"r²SCAN+rVV10": [4.93, 4.71], "RPBE": [4.64, 4.48], "rev-vdW-DF2": [5.0, 4.84]}, "its_change": {"r²SCAN+rVV10": -0.22, "RPBE": -0.16, "rev-vdW-DF2": -0.15}}, "other_structures": {"others_that_r²SCAN+rVV10_relaxed_to_within_0.01_to_0.2_eV_a_cell": 5, "some_with_other_sites_or_bonds (which needn't be the next lowest)": [{"r²SCAN+rVV10_energy_above_this_one_eV_a_cell": 1.74, "added_atoms": "5 H bonded to 3 W; 1 H bonded to 4 W, with at least one of those over 0.6 Å above it. Broken bonds of the surface's own: 0."}]}, "structure": {"about": "Relaxed in r²SCAN+rVV10, in Cartesian Å, and without its 36 deepest atoms.", "cell": [[10.485, 0.0, 0.0], [-3.813, 8.088, 0.0], [0.0, 0.0, 28.0]], "added": ["H 6.46 4.77 12.01", "H 4.09 6.17 12.00", "H 3.61 3.46 11.98", "H 3.13 0.77 11.98", "H 8.38 0.79 11.98", "H -1.14 6.16 11.95"], "others": ["W 4.75 4.74 10.94", "W 4.29 2.03 10.91", "W 5.25 7.45 10.91", "W 0.01 7.44 10.91", "W -0.96 2.06 10.90", "W 7.61 6.09 10.90", "W 6.64 0.72 10.89", "W 2.37 6.10 10.88", "W 1.39 0.69 10.88", "W 1.87 3.41 10.88", "W -0.47 4.72 10.88", "W 7.13 3.38 10.87", "W 3.81 6.74 8.72", "W 3.34 4.05 8.72", "W 2.86 1.35 8.72", "W 0.00 0.01 8.72", "W 6.19 5.40 8.72", "W 5.72 2.70 8.71", "W 8.10 1.35 8.71", "W 5.23 0.01 8.71", "W -1.43 6.74 8.71", "W 0.95 5.40 8.71", "W -1.90 4.04 8.71", "W 0.47 2.70 8.71"]}, "run_times": ["r²SCAN+rVV10 relaxation of the starting surface in our DFT code, with other functionals' single points (60 atoms): 1,754 s on 16 vCPUs (AMD EPYC).", "r²SCAN+rVV10 relaxations of a gas in our DFT code, with other functionals' single points, 3 runs (1 to 2 atoms): 29 to 565 s each on 8 vCPUs (AMD EPYC).", "relaxations with the treatment undone, on the learned potential PET-MAD-S (1.6): 24 s on 32 vCPUs (AMD EPYC).", "r²SCAN+rVV10 relaxations of the surfaces that products leave behind, in our DFT code, with other functionals' single points, 2 runs (59 to 65 atoms): 633 to 1,282 s each on 32 vCPUs (AMD EPYC).", "basin hopping on the learned potentials PET-MAD-XS and PET-MAD-S (1.6), 2 runs (66 atoms): 788 to 950 s each on 16 vCPUs (AMD EPYC).", "r²SCAN+rVV10 relaxations of a coverage's candidates in our DFT code, with other functionals' single points (66 atoms): 3,068 s on 32 vCPUs (AMD EPYC).", "relaxations with a learned potential, and not DFT (66 atoms): 1 s on one shared H100."]}